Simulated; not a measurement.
{"formula": "Y2Pt4InGe3", "space_group": "P-4m2", "property": "optical response and colour of a metal", "method": {"name": "r²SCAN", "program": "dft", "known_error": "In our tests on 21 metals, its reflectance near 633 nm missed the measured one by 4 percentage points in the median, but by 19 to 28 in copper, TiN and AuAl₂, and in an earlier test by 38 in VN."}, "notes": ["The spectrum is that of independent particles, without local fields or spin–orbit coupling. The free electrons' damping isn't calculated, but taken as 0.1 eV. The transitions between bands are smeared by 0.1 eV, and their lifetimes, which would smooth peaks and dips, are left out.", "A reflectance is a flat surface's at normal incidence, and the colour is that of its mirror reflection in daylight. They and ε are means over polarisations. The film is free-standing and has that mean ε, and the sunlight is AM1.5G. The sphere is far smaller than the wavelength, and a value for a range is a mean over photon energy.", "The lowest plasmon is taken as the first energy at which ε₁ rises through zero with an ε₂ under 2, or under 5 if that zero is sharp. The strongest peak of energy loss can lie far higher. Over 8 eV ε₁ often grazes zero, so the plasmon can be many eV wide, and another zero could have counted. Its energy hasn't been tested against measurement."], "values": {"unscreened_plasma_energy_of_free_electrons_eV": 4.77, "polarisation_of_plasmon_and_onset": "none, as they are those of the mean ε", "lowest_plasmon_eV": 15.27, "interband_onset_eV": null, "reflectance_percent": {"450 nm": 41, "550 nm": 44, "633 nm": 52, "650 nm": 52}, "permittivity_at_633_nm": {"ε1": -1.7, "ε2": 14}, "interband_ε2": {"0.5 eV": 54, "0.75 eV": 25, "1 eV": 24, "1.25 eV": 18, "1.5 eV": 15, "2 eV": 13, "3 eV": 9.6, "5 eV": 8.2}, "plasmonic_quality_−ε1/ε2_at_633_nm": 0.12, "colour_CIELAB": {"L*": 73, "a*": 4, "b*": 6, "C*": 8}, "sunlight_absorbed_by_an_opaque_piece_percent": 44, "daylight_through_a_10_nm_film_percent": 36, "width_of_hyperbolic_range_eV": 0.0, "absorption_of_a_small_sphere_in_water_um2_per_um3": {"400 to 700 nm": 20, "700 to 1350 nm": 7.6}, "mean_interband_ε2_from_800_to_2500_nm": 24}, "structure": {"cell": {"a": 4.165, "c": 10.967}, "sites": [["Y", "2g", 0, 0.5, 0.2374], ["Pt", "1a", 0, 0, 0], ["Pt", "1b", 0.5, 0.5, 0], ["Pt", "2g", 0, 0.5, 0.6517], ["In", "1c", 0.5, 0.5, 0.5], ["Ge", "1d", 0, 0, 0.5], ["Ge", "2g", 0, 0.5, 0.8698]], "relaxed_in": "r²SCAN", "starting_structure": "a calculated one from the Alexandria database"}, "ground_state": {"method": "r²SCAN", "program": "dft", "energy_above_hull_meV_per_atom": 60, "magnetic_order": "none"}, "notes_on_the_results": {"notes": ["The free electrons' plasma energy is 4.77 eV (4.8 across c and 4.7 along c). The mean ε₁ first rises through zero at 2.31 eV, but with an ε₂ of 11 that is too damped to count as a plasmon. The lowest zero that is sharp, or has little loss, is the plasmon at 15.27 eV.", "Up to 8 eV, the mean ε₂ of the transitions between bands has a local peak of 12 at 3.8 eV. It is already over 1 at 0.3 eV, the lowest energy that is looked at, so no onset is given. A clear window, in which it stays under 1 just above the plasmon, is looked for only where the plasmon lies under 5 eV.", "At 633 nm, by axis, ε is 0.30 + 16i across c and −5.7 + 10i along c. Depending on the polarisation, it reflects 50% across c and 57% along c, a contrast of 7 points.", "The absorption of a small sphere of it in water has no strong, clear peak between 0.5 and 5 eV, but rises to 49 μm² per μm³ by 5 eV. The sphere's plasmon needs ε₁ near −3.5 and a small ε₂.", "From 4.49 eV to 6.17 eV, ε₁ is negative for one polarisation and positive for another, and that is the widest of several such stretches. But to count as hyperbolic it has to be larger in size than ε₂ in both, and no such range is 0.05 eV wide. Within that stretch it comes nearest at 4.99 eV, where ε is 1.9 + 7.5i across c and −2.6 + 9.8i along c."]}, "run_times": {"this_property": ["r²SCAN single point with independent-particle optics (10 atoms, 324 k-points, 162-point k-mesh for the optics, 164 bands, k·p interpolation between the k-points): 2.1 min on 4 vCPUs (AMD EPYC)."]}}